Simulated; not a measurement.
{"material": "amorphous SiO₂/largely crystalline HfO₂ with an oxide layer of 75% W and 25% Y", "family": "dipole layers between amorphous silica and largely crystalline hafnia", "design": {"dopant": "Y", "codopant": "W", "share": 75}, "added_cations_1e14_per_cm2": {"W": 5.44, "Y": 1.81}, "method": "Learned potentials made this structure. NEP89 quenched the two films, and PET-MAD relaxed them, and then, with every mass set to 25 u, melted the middle of the stack at 5000 K, held it at 3200 K for 4.5 ps, cooled it to 1400 K in 9 ps and then to 100 K, and relaxed it. r²SCAN at 500 eV (PAW, Γ point, dipole correction) then relaxed it for up to 12 steps, towards 0.12 eV/Å. Atoms tagged 0 stayed where the potentials put them, and those tagged 2 moved as one body. The undoped stacks' and crystalline oxides' values were calculated beforehand in the DFT code, with the same PAW files. A threshold shift is the vacuum step of a blank, which is the same stack with a layer of HfO₂, less this stack's.", "check_against_measurements": "This method missed its check: for six elements, differences between mean shifts were 0.32 V off, where 0.25 was allowed and predicting no change gives 0.44. That supports a large change's direction, and not its size. The other quantities are unchecked. No measured shift was compared for W. Measured with Y alone, in other stacks: −0.14 V for 0.1 nm of its oxide, and −0.22 V for 0.7 nm (Zheng et al., IEEE Transactions on Electron Devices, 2022).", "limits": "There is no silicon channel, gate metal or fixed charge, and the layer was put at the interface by hand. The potentials have no explicit long-range electrostatics. PET-MAD's energies favour large dipoles more than r²SCAN's do, so it probably exaggerates differences between layers. The slab's free faces can set its gap. The melt's height is fixed by an assumed volume for each oxide, which the added thickness mostly repeats.", "note": "This is one small glass. Its step scatters from glass to glass by 0.6 to 1.2 V, depending on the layer, so only the mean of many is a prediction. A state's shares are as the DFT code divides it among the atoms, and another division would give other shares.", "zero_of_the_shifts": "The blank only adds HfO₂ to HfO₂, which should shift nothing, yet its vacuum step lies 0.26 ± 0.05 V from that of the stack with no layer, for an unknown cause. So the zero of these shifts is unsure by about that much, and those from the blank were mostly more negative than the measured ones. This layer's mean shift is negative from the blank and positive from the stack with no layer, so the calculation doesn't show which way it moves a threshold.", "threshold_shift_of_all_cells_V": {"mean": -0.235, "standard_error": 0.076, "cells": 127, "mean_from_the_stack_with_no_layer": 0.027}, "r2SCAN": {"vacuum_step_hafnia_less_silica_eV": -1.312, "slab_gap_eV": 2.788, "highest_filled_state_shares": {"O": 0.95, "Si": 0.0, "Hf": 0.04, "W": 0.0, "Y": 0.0}, "lowest_empty_state_shares": {"O": 0.42, "Si": 0.01, "Hf": 0.02, "W": 0.55, "Y": 0.0}, "threshold_shift_V": -0.363, "largest_force_left_eV_per_angstrom": 0.115, "dopants": {"W": {"effective_coordination_number": 4.66, "oxygen_bond_angstrom": 1.839, "share_of_its_oxygens_on_Si": 0.19, "share_of_its_oxygens_on_Hf": 0.42}, "Y": {"effective_coordination_number": 5.36, "oxygen_bond_angstrom": 2.271, "share_of_its_oxygens_on_Si": 0.27, "share_of_its_oxygens_on_Hf": 0.27}}, "Si_O_Si_bridges": 43, "oxygens_on_one_Si": 10, "O_O_bonds": 0}, "structure_from_the_learned_potentials": {"cell_angstrom": [10.5, 10.5, 31.0], "elements": "O O O Si O O O Si Si Si O O O O Si O O O O O O O O O O Si Si O O O Si Si O Si O O Si O O O Si Si Si O Si O O Si O O O O O O O O Si O Si O O Si Si O Si O Si Si O Si O O O Hf O O Hf O O Hf O O O Hf O O Hf Hf Hf O O Hf Hf O O O Hf Hf O O O O O O O Hf O Hf Hf Hf O O O O O O O Hf O O Hf O O Hf O Hf O O O Hf Hf O Hf O O O O O O O O Hf Hf O O O W O O O O O O O W O O O O W O O Y O O W O O O W W Y O", "tags": "10011101101011011000001010011010111000100000101001110010001011000011011122122111111212222111221121222212211112121222111122112111111121211222212111111111111111111111111111111", "positions_angstrom": [[8.038, 9.293, 13.034], [8.244, 7.063, 5.469], [1.873, 1.411, 7.288], [0.645, 0.405, 13.444], [4.929, 6.79, 10.635], [2.409, 6.099, 10.381], [1.326, 9.439, 7.557], [6.386, 6.122, 10.994], [0.186, 3.115, 9.654], [7.905, 9.722, 8.764], [7.225, 7.349, 11.651], [9.821, 8.393, 6.747], [8.494, 3.937, 16.691], [9.866, 1.421, 13.26], [4.308, 3.884, 6.677], [2.901, 8.126, 11.941], [5.336, 1.097, 13.901], [9.495, 9.501, 9.094], [7.973, 9.884, 5.553], [5.726, 4.216, 5.954], [7.394, 2.097, 5.821], [3.8, 10.243, 7.782], [2.981, 0.361, 18.645], [7.485, 3.846, 7.87], [7.262, 5.645, 9.724], [7.238, 3.66, 6.258], [0.405, 1.994, 7.037], [1.804, 3.446, 9.483], [8.488, 9.826, 18.249], [1.698, 5.361, 8.024], [4.491, 4.375, 12.358], [2.68, 9.256, 8.405], [3.469, 1.688, 16.267], [2.407, 9.622, 11.551], [0.118, 2.372, 11.069], [7.784, 0.582, 7.883], [1.443, 4.853, 6.493], [3.001, 4.612, 5.983], [3.455, 0.107, 12.269], [8.394, 4.509, 5.479], [8.338, 4.94, 8.728], [3.43, 1.327, 7.678], [1.965, 6.646, 8.963], [0.536, 7.417, 9.02], [7.066, 8.96, 11.709], [4.382, 4.26, 8.281], [9.565, 4.315, 9.637], [0.031, 8.687, 8.15], [7.431, 8.528, 7.726], [2.383, 9.71, 9.944], [0.945, 9.871, 12.209], [6.021, 4.931, 12.071], [0.649, 3.451, 6.4], [0.347, 5.81, 5.69], [7.251, 9.656, 10.252], [4.195, 2.248, 6.59], [9.213, 5.822, 6.005], [9.158, 5.789, 7.632], [4.678, 10.264, 13.278], [9.852, 1.128, 6.157], [4.335, 9.251, 14.48], [2.511, 1.487, 17.547], [8.248, 0.815, 6.33], [3.086, 7.684, 8.344], [8.273, 8.459, 6.31], [10.147, 2.132, 8.433], [3.484, 6.762, 11.379], [3.456, 3.442, 9.475], [3.798, 1.894, 9.15], [0.442, 2.615, 12.651], [3.54, 5.706, 12.603], [4.038, 3.73, 10.948], [9.211, 1.087, 23.255], [5.288, 9.924, 23.956], [4.879, 9.393, 17.163], [4.014, 2.781, 25.154], [5.487, 6.244, 23.644], [2.588, 4.514, 16.603], [3.708, 10.097, 20.993], [2.932, 4.647, 21.28], [9.522, 7.929, 22.804], [6.143, 8.204, 19.591], [1.235, 4.326, 20.177], [2.907, 7.806, 24.9], [8.708, 9.945, 21.058], [1.119, 4.457, 23.461], [5.381, 2.711, 23.613], [7.841, 1.044, 24.792], [0.45, 6.453, 23.444], [7.096, 10.202, 15.754], [6.056, 2.68, 21.512], [7.022, 0.809, 21.172], [2.667, 4.46, 24.763], [3.468, 9.761, 25.349], [8.917, 3.986, 22.906], [7.232, 6.859, 22.653], [0.049, 2.655, 23.72], [2.259, 1.049, 20.727], [6.086, 8.192, 24.445], [6.936, 6.032, 25.141], [3.873, 4.364, 23.118], [6.401, 4.43, 23.237], [0.167, 3.759, 18.071], [8.801, 9.565, 24.754], [1.213, 8.402, 23.991], [5.241, 6.33, 19.439], [6.366, 9.43, 22.011], [10.197, 2.786, 19.985], [7.528, 0.89, 17.554], [8.062, 7.666, 24.315], [8.417, 2.229, 20.868], [9.21, 2.714, 25.273], [6.305, 2.357, 16.726], [1.536, 2.79, 25.326], [1.637, 6.215, 25.205], [1.191, 0.798, 23.785], [9.31, 7.668, 19.905], [2.826, 8.235, 21.425], [3.441, 5.169, 19.293], [5.723, 4.506, 15.535], [10.298, 9.894, 23.192], [3.941, 7.834, 23.242], [5.907, 4.388, 18.547], [4.918, 2.476, 15.24], [6.225, 0.101, 25.531], [4.67, 9.634, 19.106], [1.0, 6.163, 18.113], [9.08, 4.497, 20.083], [4.785, 6.828, 17.344], [9.959, 9.584, 19.455], [7.536, 4.097, 21.322], [4.582, 6.06, 21.383], [7.973, 4.358, 24.639], [3.242, 2.693, 21.11], [6.504, 0.983, 23.227], [1.796, 6.506, 21.874], [6.316, 7.669, 15.125], [6.735, 2.796, 25.122], [9.366, 6.09, 24.651], [3.891, 0.985, 23.278], [4.092, 6.072, 25.163], [7.581, 7.996, 21.014], [2.766, 1.18, 24.924], [0.658, 2.208, 21.727], [3.573, 7.906, 19.634], [7.436, 6.16, 17.31], [4.427, 7.923, 15.94], [0.754, 4.143, 12.923], [0.821, 6.898, 15.246], [0.314, 3.562, 15.41], [8.959, 2.037, 18.331], [8.886, 1.395, 15.915], [7.053, 5.938, 20.329], [9.12, 8.284, 15.512], [10.044, 2.544, 16.62], [0.971, 1.343, 16.939], [6.224, 0.559, 19.309], [0.649, 9.956, 14.784], [2.446, 2.744, 18.545], [0.841, 8.512, 15.962], [1.686, 1.676, 13.308], [5.66, 9.449, 12.264], [9.323, 5.962, 18.569], [3.556, 6.677, 15.034], [0.249, 8.688, 17.626], [1.965, 4.662, 18.28], [2.57, 8.627, 16.34], [1.16, 9.506, 21.432], [0.519, 0.845, 19.583], [7.634, 8.849, 14.813], [6.786, 4.507, 16.976], [1.985, 5.004, 14.493], [4.093, 3.584, 13.69]]}, "structure_after_r2SCAN": {"cell_angstrom": [10.5, 10.5, 31.0], "elements": "O O O Si O O O Si Si Si O O O O Si O O O O O O O O O O Si Si O O O Si Si O Si O O Si O O O Si Si Si O Si O O Si O O O O O O O O Si O Si O O Si Si O Si O Si Si O Si O O O Hf O O Hf O O Hf O O O Hf O O Hf Hf Hf O O Hf Hf O O O Hf Hf O O O O O O O Hf O Hf Hf Hf O O O O O O O Hf O O Hf O O Hf O Hf O O O Hf Hf O Hf O O O O O O O O Hf Hf O O O W O O O O O O O W O O O O W O O Y O O W O O O W W Y O", "tags": "10011101101011011000001010011010111000100000101001110010001011000011011122122111111212222111221121222212211112121222111122112111111121211222212111111111111111111111111111111", "positions_angstrom": [[8.235, 9.341, 12.944], [8.244, 7.063, 5.469], [1.873, 1.411, 7.288], [0.826, 0.491, 13.437], [4.987, 6.846, 10.619], [2.452, 6.13, 10.377], [1.326, 9.439, 7.557], [6.44, 6.169, 10.971], [0.192, 3.123, 9.65], [7.905, 9.722, 8.764], [7.315, 7.363, 11.634], [9.821, 8.393, 6.747], [8.748, 4.028, 16.541], [10.039, 1.499, 13.307], [4.308, 3.884, 6.677], [2.978, 8.16, 11.94], [5.516, 1.173, 13.809], [9.495, 9.501, 9.094], [7.973, 9.884, 5.553], [5.726, 4.216, 5.954], [7.394, 2.097, 5.821], [3.8, 10.243, 7.782], [3.24, 0.44, 18.541], [7.485, 3.846, 7.87], [7.278, 5.696, 9.682], [7.238, 3.66, 6.258], [0.405, 1.994, 7.037], [1.812, 3.456, 9.476], [8.764, 9.956, 18.189], [1.698, 5.361, 8.024], [4.567, 4.404, 12.315], [2.68, 9.256, 8.405], [3.729, 1.788, 16.213], [2.514, 9.664, 11.544], [0.143, 2.407, 11.076], [7.784, 0.582, 7.883], [1.443, 4.853, 6.493], [3.001, 4.612, 5.983], [3.607, 0.141, 12.205], [8.394, 4.509, 5.479], [8.338, 4.94, 8.728], [3.43, 1.327, 7.678], [1.965, 6.646, 8.963], [0.536, 7.417, 9.02], [7.174, 8.973, 11.706], [4.382, 4.26, 8.281], [9.563, 4.314, 9.631], [0.031, 8.687, 8.15], [7.431, 8.528, 7.726], [2.416, 9.723, 9.939], [1.064, 9.946, 12.204], [6.088, 4.953, 12.014], [0.649, 3.451, 6.4], [0.347, 5.81, 5.69], [7.25, 9.669, 10.241], [4.195, 2.248, 6.59], [9.213, 5.822, 6.005], [9.158, 5.789, 7.632], [4.809, 10.333, 13.255], [9.852, 1.128, 6.157], [4.421, 9.372, 14.48], [2.751, 1.585, 17.476], [8.248, 0.815, 6.33], [3.086, 7.684, 8.344], [8.273, 8.459, 6.31], [10.147, 2.132, 8.433], [3.541, 6.799, 11.356], [3.462, 3.442, 9.471], [3.798, 1.894, 9.15], [0.575, 2.688, 12.626], [3.624, 5.737, 12.568], [4.065, 3.751, 10.928], [9.492, 1.201, 23.149], [5.568, 10.037, 23.85], [5.144, 9.467, 17.089], [4.294, 2.895, 25.047], [5.767, 6.358, 23.537], [2.837, 4.589, 16.535], [3.954, 10.229, 20.904], [3.222, 4.773, 21.184], [9.803, 8.046, 22.704], [6.411, 8.294, 19.473], [1.515, 4.445, 20.09], [3.187, 7.92, 24.794], [8.965, 10.062, 20.968], [1.4, 4.571, 23.354], [5.661, 2.825, 23.507], [8.121, 1.158, 24.685], [0.73, 6.567, 23.337], [7.337, 10.297, 15.65], [6.334, 2.793, 21.407], [7.292, 0.933, 21.075], [2.947, 4.574, 24.656], [3.748, 9.875, 25.242], [9.199, 4.099, 22.802], [7.512, 6.972, 22.54], [0.329, 2.769, 23.614], [2.548, 1.211, 20.588], [6.367, 8.306, 24.339], [7.216, 6.145, 25.034], [4.154, 4.478, 23.011], [6.682, 4.543, 23.13], [0.42, 3.864, 17.977], [9.081, 9.679, 24.647], [1.493, 8.516, 23.884], [5.53, 6.412, 19.33], [6.617, 9.545, 21.888], [10.462, 2.895, 19.895], [7.78, 0.979, 17.472], [8.342, 7.78, 24.208], [8.691, 2.35, 20.775], [9.49, 2.828, 25.167], [6.565, 2.453, 16.619], [1.816, 2.904, 25.219], [1.918, 6.329, 25.098], [1.471, 0.912, 23.679], [9.582, 7.778, 19.831], [3.077, 8.386, 21.342], [3.721, 5.262, 19.19], [5.969, 4.578, 15.404], [10.579, 10.008, 23.086], [4.221, 7.948, 23.136], [6.205, 4.461, 18.439], [5.162, 2.556, 15.168], [6.505, 0.215, 25.425], [4.94, 9.727, 19.025], [1.255, 6.265, 18.038], [9.372, 4.612, 20.01], [5.017, 6.901, 17.271], [10.242, 9.695, 19.398], [7.81, 4.216, 21.219], [4.915, 6.127, 21.278], [8.254, 4.471, 24.532], [3.542, 2.821, 21.028], [6.784, 1.096, 23.12], [2.097, 6.623, 21.782], [6.507, 7.777, 15.044], [7.015, 2.91, 25.015], [9.646, 6.204, 24.544], [4.171, 1.098, 23.171], [4.372, 6.186, 25.056], [7.842, 8.109, 20.908], [3.047, 1.294, 24.818], [0.946, 2.318, 21.619], [3.849, 8.008, 19.579], [7.683, 6.245, 17.189], [4.641, 8.002, 15.879], [0.895, 4.218, 12.86], [1.029, 6.974, 15.176], [0.563, 3.635, 15.328], [9.178, 2.173, 18.241], [9.159, 1.446, 15.862], [7.366, 6.056, 20.183], [9.346, 8.369, 15.449], [10.28, 2.642, 16.552], [1.223, 1.448, 16.855], [6.487, 0.659, 19.216], [0.914, 10.041, 14.772], [2.676, 2.818, 18.511], [1.072, 8.574, 15.922], [1.854, 1.758, 13.219], [5.794, 9.423, 12.337], [9.55, 6.084, 18.506], [3.779, 6.758, 14.965], [0.469, 8.758, 17.579], [2.216, 4.766, 18.206], [2.79, 8.644, 16.358], [1.382, 9.611, 21.306], [0.768, 0.963, 19.476], [7.857, 8.922, 14.736], [7.042, 4.592, 16.844], [2.17, 5.074, 14.433], [4.21, 3.634, 13.666]]}, "run_times": ["melt and quench of 2 cells with the learned potential PET-MAD, 64 runs (173 atoms): 2,105 to 6,368 s each on 4 vCPUs (AMD EPYC, Intel Xeon).", "r²SCAN relaxation, 128 runs (173 atoms): 142 to 796 s each on 16 vCPUs (AMD EPYC, Intel Xeon).", "HSE06 single point, 4 runs (173 atoms): 520 to 941 s each on 16 vCPUs (AMD EPYC, Intel Xeon)."]}